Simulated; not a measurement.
{"material": "monolayer HfSe₂ on Mo(100)", "family": "contacts to monolayer semiconductors", "design": {"channel": "HfSe2", "contact": "Mo", "face": "(100)"}, "system": "monolayer HfSe₂ on Mo(100)", "channel": "HfSe₂", "contact": "Mo", "contact_structure": "bcc", "contact_face": "(100)", "method": "One unstrained sheet on a slab of the contact, relaxed in r²SCAN+rVV10 by our DFT code, with 0.1 eV of Gaussian smearing, from a structure that the learned potential PET-MAD had chosen and relaxed. The free sheet's HSE06 band edges, with spin–orbit shifts from r²SCAN in VASP, are placed by the electrostatic potential at the sheet's innermost atoms. The values are the cells' weighted mean.", "check_against_measurements": {"summary": "Against published spectra of 18 monolayers on clean conductors (such as those of Bruix et al.), hole barriers were 0.20 eV off (root mean square, and 0.64 at worst), and the change from one channel to another 0.13 eV off, while three monolayer transistors' electron barriers (Xing et al. and Liu et al.) were 0.16 to 0.63 eV under the calculated ones. The change from one contact to another is much less sure: in those spectra it was 0.23 eV off, no better than predicting no change (0.20), and in devices, mostly of thicker flakes that were calculated as one sheet, it was 0.34 eV off against 0.42, a gain that rests on one laboratory's series, with only 5 of 14 large calculated changes measured at half their size or more. One more measured contact gave no result, as its relaxation didn't settle. A later comparison, with one spectrum each of MoSSe, WSSe, PtTe₂, phosphorene, arsenene and PbI₂ (such as that of Sakano et al.), was worse: their hole barriers were 0.38 eV off (0.73 for phosphorene), and a change of channel 0.41 eV, against 0.73 for predicting none. Beyond those, only the dichalcogenides of Mo and W, PtSe₂, InSe and GaSe were compared. The other properties, the metallic compounds and most of the other contacts weren't.", "properties": {"electron barrier": {"bar": "missed, with an error of 0.23 eV in a change of contact in spectra, against 0.20 for predicting no change, though it met the bar in devices and, over all the spectra, for a change of channel", "least_change_taken_as_resolved": "0.45 eV"}, "hole barrier": {"bar": "missed, with an error of 0.23 eV in a change of contact in spectra, against 0.20 for predicting no change, though it met the bar in devices and, over all the spectra, for a change of channel", "least_change_taken_as_resolved": "0.45 eV"}}, "failed": {"a barrier's change between two contacts, against spectra": "an error in a change of 0.23 eV, against a bar of 0.40 and 0.20 for predicting no change, though it beat that against devices"}}, "limits": "This is an ideal, clean and static contact to an undoped sheet, unlike a metal that is evaporated straight onto one. The free sheet's edges are moved rigidly, which leaves out the contact's screening of the gap and the mixing of their states. Barriers read from transistors can be far lower. Only pure Fe, Co and Ni have spin, and no charge density wave is looked for, though a contact's free top layer can relax into one. The sheet can shift one thin slab's work function by up to about 0.3 eV.", "caution": "Some of these results are doubtful; see the notes after them.", "definitions": "The electron barrier is the sheet's conduction edge less the Fermi level, and the hole barrier the Fermi level less its valence edge. The spacing is between the two facing planes of atoms. The work of separation parts the two without letting either relax.", "free_sheet": {"structure": "1T", "lattice_A": [3.754, 3.754], "ionisation_energy_eV": 5.908, "electron_affinity_eV": 4.772}, "values": {"electron_barrier_eV": 0.237, "hole_barrier_eV": 0.899, "work_function_of_slab_underside_eV": 3.915, "vacuum_level_change_on_adding_sheet_eV": 0.881, "rigid_work_of_separation_J_per_m2": 2.108, "spacing_between_outer_planes_A": 1.813}, "cells": [{"contact_thickness": "6 planes", "contact_strains": [0.0343, -0.0048], "area_A2": 61.04, "weight": 0.5, "values": {"electron_barrier_eV": 0.22, "hole_barrier_eV": 0.916, "work_function_of_slab_underside_eV": 3.887, "vacuum_level_change_on_adding_sheet_eV": 0.889, "rigid_work_of_separation_J_per_m2": 2.101, "spacing_between_outer_planes_A": 1.828}, "largest_force_eV_per_A": 0.022, "structure_from_learned_potential": {"cell_A": [[-0.0, 6.503, 0.0], [-9.386, -3.251, 0.0], [0.0, 0.0, 26.668]], "symbols": ["Hf", "Se", "Se", "Hf", "Se", "Se", "Hf", "Se", "Se", "Hf", "Se", "Se", "Hf", "Se", "Se", "Mo", "Mo", "Mo", "Mo", "Mo", "Mo", "Mo", "Mo", "Mo", "Mo", "Mo", "Mo", "Mo", "Mo", "Mo", "Mo", "Mo", "Mo", "Mo", "Mo", "Mo", "Mo", "Mo", "Mo", "Mo", "Mo", "Mo", "Mo", "Mo", "Mo", "Mo", "Mo", "Mo", "Mo", "Mo", "Mo"], "positions_A": [[-7.513, 0.331, 18.076], [-7.545, 2.546, 19.648], [-5.658, 1.507, 16.535], [-3.663, 0.402, 18.102], [-3.788, 2.583, 19.599], [-1.853, 1.469, 16.3], [-5.742, 3.654, 18.113], [-5.605, 5.835, 19.606], [-3.753, 4.754, 16.526], [-0.01, 0.473, 18.141], [-0.01, 2.601, 19.668], [1.843, 1.473, 16.302], [-1.885, 3.584, 18.062], [-1.858, 5.795, 19.639], [0.0, 4.819, 16.608], [0.001, 0.162, 14.679], [-3.166, -0.01, 14.571], [-6.314, -0.003, 14.557], [0.002, 3.305, 14.569], [-3.07, 3.245, 14.557], [-6.22, 3.243, 14.573], [-1.577, 4.866, 13.151], [-4.732, 4.855, 13.119], [-7.843, -1.637, 13.114], [-1.541, 1.613, 13.114], [-4.653, 1.604, 13.121], [-7.806, 1.616, 13.153], [-3.129, 3.252, 11.485], [-6.257, 3.252, 11.485], [0.0, 6.503, 11.485], [-3.129, 0.0, 11.485], [-6.257, 0.0, 11.485], [0.0, 3.252, 11.485], [-4.693, 1.626, 10.003], [-7.822, 1.626, 10.003], [-1.564, 4.877, 10.003], [-4.693, 4.877, 10.003], [-7.822, -1.626, 10.003], [-1.564, 1.626, 10.003], [-6.257, 0.0, 8.321], [0.0, 3.252, 8.321], [-3.129, 3.252, 8.321], [-6.257, 3.252, 8.321], [0.0, 6.503, 8.321], [-3.129, 0.0, 8.321], [-7.822, -1.626, 7.0], [-1.564, 1.626, 7.0], [-4.693, 1.626, 7.0], [-7.822, 1.626, 7.0], [-1.564, 4.877, 7.0], [-4.693, 4.877, 7.0]]}, "structure_after_dft": {"cell_A": [[-0.0, 6.503, 0.0], [-9.386, -3.251, 0.0], [0.0, 0.0, 26.668]], "symbols": ["Hf", "Se", "Se", "Hf", "Se", "Se", "Hf", "Se", "Se", "Hf", "Se", "Se", "Hf", "Se", "Se", "Mo", "Mo", "Mo", "Mo", "Mo", "Mo", "Mo", "Mo", "Mo", "Mo", "Mo", "Mo", "Mo", "Mo", "Mo", "Mo", "Mo", "Mo", "Mo", "Mo", "Mo", "Mo", "Mo", "Mo", "Mo", "Mo", "Mo", "Mo", "Mo", "Mo", "Mo", "Mo", "Mo", "Mo", "Mo", "Mo"], "positions_A": [[-7.51, 0.365, 17.961], [-7.526, 2.582, 19.559], [-5.645, 1.539, 16.478], [-3.729, 0.432, 18.045], [-3.764, 2.601, 19.55], [-1.837, 1.487, 16.27], [-5.668, 3.678, 18.046], [-5.625, 5.851, 19.547], [-3.746, 4.788, 16.478], [-0.003, 0.486, 18.112], [0.001, 2.632, 19.594], [1.833, 1.484, 16.27], [-1.879, 3.614, 17.966], [-1.868, 5.833, 19.556], [-0.004, 4.852, 16.525], [-0.001, 0.177, 14.623], [-3.158, 0.027, 14.56], [-6.302, -0.02, 14.562], [-0.001, 3.146, 14.591], [-3.084, 3.233, 14.56], [-6.226, 3.282, 14.559], [-1.583, 4.865, 13.157], [-4.736, 4.868, 13.111], [-7.845, -1.623, 13.087], [-1.542, 1.628, 13.086], [-4.651, 1.617, 13.112], [-7.804, 1.615, 13.158], [-3.129, 3.252, 11.511], [-6.257, 3.252, 11.511], [0.0, 6.503, 11.511], [-3.129, 0.0, 11.511], [-6.257, 0.0, 11.511], [0.0, 3.252, 11.511], [-4.693, 1.626, 10.031], [-7.822, 1.626, 10.031], [-1.564, 4.877, 10.031], [-4.693, 4.877, 10.031], [-7.822, -1.626, 10.031], [-1.564, 1.626, 10.031], [-6.257, 0.0, 8.38], [0.0, 3.252, 8.38], [-3.129, 3.252, 8.38], [-6.257, 3.252, 8.38], [0.0, 6.503, 8.38], [-3.129, 0.0, 8.38], [-7.822, -1.626, 7.05], [-1.564, 1.626, 7.05], [-4.693, 1.626, 7.05], [-7.822, 1.626, 7.05], [-1.564, 4.877, 7.05], [-4.693, 4.877, 7.05]]}}, {"contact_thickness": "7 planes", "contact_strains": [0.0343, -0.0048], "area_A2": 61.04, "weight": 0.5, "values": {"electron_barrier_eV": 0.255, "hole_barrier_eV": 0.882, "work_function_of_slab_underside_eV": 3.943, "vacuum_level_change_on_adding_sheet_eV": 0.873, "rigid_work_of_separation_J_per_m2": 2.114, "spacing_between_outer_planes_A": 1.798}, "largest_force_eV_per_A": 0.03, "structure_from_learned_potential": {"cell_A": [[-0.0, 6.503, 0.0], [-9.386, -3.251, 0.0], [0.0, 0.0, 28.218]], "symbols": ["Hf", "Se", "Se", "Hf", "Se", "Se", "Hf", "Se", "Se", "Hf", "Se", "Se", "Hf", "Se", "Se", "Mo", "Mo", "Mo", "Mo", "Mo", "Mo", "Mo", "Mo", "Mo", "Mo", "Mo", "Mo", "Mo", "Mo", "Mo", "Mo", "Mo", "Mo", "Mo", "Mo", "Mo", "Mo", "Mo", "Mo", "Mo", "Mo", "Mo", "Mo", "Mo", "Mo", "Mo", "Mo", "Mo", "Mo", "Mo", "Mo", "Mo", "Mo", "Mo", "Mo", "Mo", "Mo"], "positions_A": [[-9.924, 3.652, 19.656], [-10.046, 5.836, 21.148], [-8.112, 4.721, 17.847], [-6.265, 3.732, 19.697], [-6.267, 5.86, 21.218], [-4.417, 4.724, 17.844], [-8.143, 6.834, 19.607], [-8.116, 9.047, 21.188], [-6.261, 8.078, 18.162], [-2.613, 3.658, 19.663], [-2.481, 5.838, 21.156], [-0.626, 4.756, 18.075], [-4.387, 6.832, 19.614], [-4.415, 9.048, 21.195], [-2.525, 8.013, 18.086], [-0.04, -0.014, 16.137], [-3.19, -0.008, 16.126], [-6.254, 0.046, 16.143], [0.066, 3.241, 16.126], [-3.088, 3.239, 16.139], [-6.258, 3.421, 16.251], [-1.604, 4.856, 14.667], [-4.715, 4.865, 14.661], [-7.796, -1.638, 14.66], [-1.522, 1.605, 14.669], [-4.678, 1.618, 14.705], [-7.834, 1.617, 14.702], [-3.129, 3.252, 13.074], [-6.257, 3.252, 13.074], [0.0, 6.503, 13.074], [-3.129, 0.0, 13.074], [-6.257, 0.0, 13.074], [0.0, 3.252, 13.074], [-4.693, 1.626, 11.523], [-7.822, 1.626, 11.523], [-1.564, 4.877, 11.523], [-4.693, 4.877, 11.523], [-7.822, -1.626, 11.523], [-1.564, 1.626, 11.523], [-6.257, 0.0, 9.976], [0.0, 3.252, 9.976], [-3.129, 3.252, 9.976], [-6.257, 3.252, 9.976], [0.0, 6.503, 9.976], [-3.129, 0.0, 9.976], [-7.822, -1.626, 8.33], [-1.564, 1.626, 8.33], [-4.693, 1.626, 8.33], [-7.822, 1.626, 8.33], [-1.564, 4.877, 8.33], [-4.693, 4.877, 8.33], [0.0, 6.503, 7.0], [-3.129, 0.0, 7.0], [-6.257, 0.0, 7.0], [0.0, 3.252, 7.0], [-3.129, 3.252, 7.0], [-6.257, 3.252, 7.0]]}, "structure_after_dft": {"cell_A": [[-0.0, 6.503, 0.0], [-9.386, -3.251, 0.0], [0.0, 0.0, 28.218]], "symbols": ["Hf", "Se", "Se", "Hf", "Se", "Se", "Hf", "Se", "Se", "Hf", "Se", "Se", "Hf", "Se", "Se", "Mo", "Mo", "Mo", "Mo", "Mo", "Mo", "Mo", "Mo", "Mo", "Mo", "Mo", "Mo", "Mo", "Mo", "Mo", "Mo", "Mo", "Mo", "Mo", "Mo", "Mo", "Mo", "Mo", "Mo", "Mo", "Mo", "Mo", "Mo", "Mo", "Mo", "Mo", "Mo", "Mo", "Mo", "Mo", "Mo", "Mo", "Mo", "Mo", "Mo", "Mo", "Mo"], "positions_A": [[-9.989, 3.708, 19.592], [-10.022, 5.872, 21.102], [-8.086, 4.748, 17.807], [-6.262, 3.759, 19.67], [-6.258, 5.899, 21.154], [-4.437, 4.745, 17.804], [-8.127, 6.862, 19.5], [-8.129, 9.095, 21.094], [-6.264, 8.118, 18.071], [-2.531, 3.698, 19.598], [-2.499, 5.871, 21.094], [-0.618, 4.798, 18.034], [-4.393, 6.865, 19.496], [-4.396, 9.094, 21.095], [-2.519, 8.052, 18.032], [-0.048, 0.034, 16.129], [-3.184, -0.016, 16.131], [-6.257, -0.162, 16.212], [0.053, 3.238, 16.128], [-3.081, 3.284, 16.125], [-6.259, 3.42, 16.186], [-1.597, 4.872, 14.646], [-4.713, 4.871, 14.62], [-7.803, -1.632, 14.621], [-1.533, 1.621, 14.646], [-4.678, 1.614, 14.698], [-7.839, 1.611, 14.696], [-3.129, 3.252, 13.089], [-6.257, 3.252, 13.089], [0.0, 6.503, 13.089], [-3.129, 0.0, 13.089], [-6.257, 0.0, 13.089], [0.0, 3.252, 13.089], [-4.693, 1.626, 11.555], [-7.822, 1.626, 11.555], [-1.564, 4.877, 11.555], [-4.693, 4.877, 11.555], [-7.822, -1.626, 11.555], [-1.564, 1.626, 11.555], [-6.257, 0.0, 9.995], [0.0, 3.252, 9.995], [-3.129, 3.252, 9.995], [-6.257, 3.252, 9.995], [0.0, 6.503, 9.995], [-3.129, 0.0, 9.995], [-7.822, -1.626, 8.396], [-1.564, 1.626, 8.396], [-4.693, 1.626, 8.396], [-7.822, 1.626, 8.396], [-1.564, 4.877, 8.396], [-4.693, 4.877, 8.396], [0.0, 6.503, 7.052], [-3.129, 0.0, 7.052], [-6.257, 0.0, 7.052], [0.0, 3.252, 7.052], [-3.129, 3.252, 7.052], [-6.257, 3.252, 7.052]]}}], "notes_on_the_results": {"notes": ["in the slab's own method the sheet's conduction edge lies at +0.07 eV from the Fermi level, so with 0.1 eV of smearing electrons enter that band and hold the Fermi level there; the electron barrier uses HSE06's edge with its spin–orbit shift, which lies at +0.17 eV from that one", "the sheet is bound by over 2 J/m², so mixed states probably fill its gap, and the barriers only say where the free sheet's edges would lie"]}, "run_times": ["starting structure from the learned potential PET-MAD, 2 runs (51 to 57 atoms): 24 to 28 s each on 16 vCPUs (Intel Xeon).", "r²SCAN+rVV10 relaxation in our DFT code, 2 runs (51 to 57 atoms): 293 to 480 s each on 16 vCPUs (AMD EPYC, Intel Xeon).", "r²SCAN+rVV10 single point in our DFT code, 2 runs (51 to 57 atoms): 125 to 244 s each on 16 vCPUs (AMD EPYC).", "r²SCAN+rVV10 single points on the whole and its two parts in our DFT code, 2 runs (51 to 57 atoms): 156 to 171 s each on 16 vCPUs (AMD EPYC)."]}